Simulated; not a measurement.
{"formula": "BaZnAs", "space_group": "C2/m", "property": "band gap", "method": {"name": "HSE06, without phonons or spin–orbit coupling, but for the values that name the coupling", "program": "dft", "known_error": "In our tests on 27 semiconductors to which it gave under 1 eV, HSE06 missed the measured gap by 0.2 eV on average."}, "notes": ["HSE06's band edges were sought on its k-mesh, at points where the ground state's bands lie at or near their edges, and where its own levels pointed to a narrower gap. So a place that symmetry doesn't fix is usually taken from those bands, and is only rough.", "The change that spin–orbit coupling makes to the gap is from HSE06 made self-consistent with it.", "Coordinates of k are in the reciprocal axes of the conventional cell."], "caution": "The crystal's structure or ground state is in some doubt; see the notes after the results.", "structure": {"cell": {"a": 11.784, "b": 4.312, "c": 6.832, "beta": 92.31}, "sites": [["Ba", "4i", 0.1364, 0, 0.266], ["Zn", "4i", 0.4186, 0, 0.1184], ["As", "4i", 0.1562, 0, 0.7551]], "relaxed_in": "r²SCAN+rVV10", "starting_structure": "a calculated one from the Alexandria database"}, "values": {"band_gap_eV": 0.11, "gap_type": "indirect", "valence_top_at": "zone-boundary point k = (1, 0, 0)", "conduction_bottom_at": "zone-boundary point k = (0, 0, 0.5)", "least_direct_gap_eV": 0.64, "least_direct_gap_at": "near k = (0.78, 0, −0.08)", "band_gap_with_spin_orbit_eV": 0.11, "least_direct_gap_with_spin_orbit_eV": 0.63}, "ground_state": {"method": "r²SCAN+rVV10", "program": "dft", "energy_above_hull_meV_per_atom": 107, "band_gap_eV": 0.0, "magnetic_order": "none"}, "notes_on_the_results": {"notes": ["The remaining notes are on the crystal's structure and ground state.", "The ground state's bands, in r²SCAN+rVV10, touch or overlap only slightly, and that functional can close a real gap."]}, "run_times": {"this_property": ["HSE06 single point with band energies, 8 runs (6 atoms): from 10 s (64 k-points, bands at 17 k-points) to 52 s (96 k-points, bands at 17 k-points) on 16 vCPUs, summing to 2.6 min.", "r²SCAN+SOC single point with band energies (6 atoms, 162 k-points, with a search for the band edges over many further k-points): 9 s on 16 vCPUs (AMD EPYC).", "HSE06+SOC single point with band energies, 3 runs (6 atoms, 64 k-points): from 82 s (bands at 17 k-points) to 2.8 min (bands at 2 k-points) on 16 vCPUs, summing to 6.2 min.", "r²SCAN single point, 2 runs (6 atoms): 13 s (60 k-points) and 61 s (540 k-points) on 4 vCPUs (Intel Xeon).", "r²SCAN single point with band energies, 2 runs (6 atoms, 288 k-points): 13 s (bands at 353 k-points) and 16 s (bands at 1,252 k-points) on 16 vCPUs.", "r²SCAN single point with band energies (6 atoms, 288 k-points, bands at 20 k-points): 32 s on 4 vCPUs (Intel Xeon).", "Together these used 2.6 vCPU-hours."]}}